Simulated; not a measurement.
{"formula": "TlHoS2", "space_group": "R-3m", "property": "band gap", "method": {"name": "HSE06, without phonons or spin–orbit coupling, but for the values that name the coupling", "program": "our DFT code", "known_error": "In our tests on six semiconductors with 4f electrons in the core, HSE06's gap was narrower than the measured one, mostly an edge of absorption, by 0.35 eV on average and by up to 0.6."}, "notes": ["Real 4f levels can lie within the gap, and absorb light below it.", "Coordinates of k are in the reciprocal axes of the conventional cell.", "The remaining notes are on the crystal's structure and ground state.", "Ho is calculated as trivalent, with its 4f electrons held in the core, so their moment and levels are left out. Its PAW file is pslibrary's, regenerated with an added f projector that was set by agreement with VASP.", "The ground state's values with spin–orbit coupling are our DFT code's without it, plus the changes that VASP finds in r²SCAN, since our DFT code can't add it with our PAW files that hold 4f electrons in the core."], "caution": "The crystal's structure or ground state is in some doubt; see the notes after the results.", "values": {"band_gap_eV": 1.98, "gap_type": "indirect", "valence_top_at": "zone-boundary point k = (0, 0, 1.5)", "conduction_bottom_at": "zone-boundary point k = (0, 0.5, 1)", "least_direct_gap_eV": 3.23, "least_direct_gap_at": "zone-boundary point k = (0, 0, 1.5)", "band_gap_with_spin_orbit_eV": 1.86, "least_direct_gap_with_spin_orbit_eV": 3.15}, "structure": {"cell": {"a": 3.963, "c": 22.383}, "sites": [["Tl", "3a", 0, 0, 0], ["Ho", "3b", 0, 0, 0.5], ["S", "6c", 0, 0, 0.233]], "relaxed_in": "r²SCAN+rVV10", "starting_structure": "a calculated one from the Materials Project"}, "ground_state": {"method": "r²SCAN+rVV10", "program": "our DFT code", "energy_above_hull_meV_per_atom": 0, "band_gap_eV": 1.66, "band_gap_with_spin_orbit_eV": 1.54, "magnetic_order_without_4f_moments": "none"}, "notes_on_the_results": {"notes": ["The gap with spin–orbit coupling is HSE06's, less the 0.12 eV that the coupling takes from the gap in VASP's r²SCAN on this structure. That is only an estimate, and may be too wide, since VASP's band edges weren't searched for. The least direct gap with it is estimated in the same way. The coupling can't be added in our DFT code, since our PAW files with 4f electrons in the core are only scalar-relativistic.", "The remaining notes are on the crystal's structure and ground state.", "The ground state's band edges weren't searched for again with spin–orbit coupling, so its gap with that may be too wide."]}, "run_times": {"this_property": ["Our DFT code, HSE06 single point with band energies, 2 runs (4 atoms, 100 k-points): 16 s (bands at 1 k-point) and 20 s (bands at 2 k-points) on 16 vCPUs (AMD EPYC)."]}}